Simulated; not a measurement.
{"formula": "Rb7Au3O2", "space_group": "I4/mmm", "property": "relaxed structure and formation energy", "method": {"name": "r²SCAN", "program": "our DFT code", "known_error": "On alloys and other crystals with few anions or none in our tests, it missed measured formation enthalpies by 0.05 eV per atom and volumes by 1.5% on average. Its competing phases and elements may have used any of our builds. Put on one zero, their energies agreed within 0.13 meV per atom in nine of ten, but about one magnetic run in fifty ended in another state."}, "notes": ["A learned potential took the relaxation's first steps, and DFT finished it. No distortion of lower symmetry was looked for, except any that an order of spins or orbitals brings, so the crystal may be unstable against one.", "The values with spin–orbit coupling rest on a further run, with no atom moved. All the others leave it out. In our tests on six compounds, our DFT code and VASP differed by 0.01 eV per atom on average in the coupling's effect on the formation energy.", "The hull is built from a list of measured and predicted phases of these elements, in the same method. Most of those were relaxed by a learned potential and then loosely by DFT, which in a few left the potential's cell as it was.", "In our tests the cohesive energies of 22 transition metals missed by 0.4 eV per atom on average, and a compound carries its elements' errors in proportion.", "A label such as Rb1 counts that element's sites, in the structure's order.", "The formation energy is relative to bcc Rb, fcc Au and O₂ molecules.", "Our list of phases has no other structure of this formula, so none was compared.", "In an intermetallic compound, boride, carbide or silicide of a transition metal, the gap in r²SCAN can be too wide as well as too narrow."], "caution": "Some of these results are doubtful; see the notes after them.", "structure": {"cell": {"a": 5.498, "c": 28.124}, "sites": [["Rb", "2a", 0, 0, 0], ["Rb", "4e", 0, 0, 0.1932], ["Rb", "8g", 0, 0.5, 0.0958], ["Au", "2b", 0, 0, 0.5], ["Au", "4e", 0, 0, 0.3188], ["O", "4e", 0, 0, 0.099]], "relaxed_in": "r²SCAN", "before_relaxation": {"source": "a calculated one from the Alexandria database", "space_group": "I4/mmm", "cell": {"a": 5.608, "c": 28.746}, "sites": [["Rb", "2a", 0, 0, 0], ["Rb", "4e", 0, 0, 0.1925], ["Rb", "8g", 0, 0.5, 0.0966], ["Au", "2b", 0, 0, 0.5], ["Au", "4e", 0, 0, 0.3176], ["O", "4e", 0, 0, 0.0989]]}}, "values": {"formation_energy_eV_per_atom": -0.679, "energy_above_hull_meV_per_atom": 19, "cohesive_energy_eV_per_atom": 2.44, "band_gap_eV": 0.45, "gap_is_direct": false, "least_direct_gap_eV": 0.53, "density_g_per_cm3": 4.77, "volume_Å3_per_atom": 35.42, "magnetic_order": "none", "formation_energy_with_spin_orbit_eV_per_atom": -0.646, "band_gap_with_spin_orbit_eV": 0.4, "least_direct_gap_with_spin_orbit_eV": 0.48, "dimensions_of_bonding": 3, "is_polar": false, "nearest_neighbours_Å": {"Rb–O": 2.65, "Rb–Au": 3.53}, "neighbours": {"Rb1": "2 O at 2.78 Å (180° apart), 8 Rb at 3.85 Å and 4 Au at 3.89 Å", "Rb2": "1 O at 2.65 Å, 5 Au (1 at 3.53 and 4 at 3.90 Å) and 4 Rb at 3.88 Å", "Rb3": "2 O at 2.75 Å (176° apart), 4 Au (2 at 3.65 and 2 at 3.85 Å) and 8 Rb (2 at 3.85, 2 at 3.88 and 4 at 3.89 Å)", "Au1": "12 Rb (8 at 3.85 and 4 at 3.89 Å) [cuboctahedron]", "Au2": "9 Rb (1 at 3.53, 4 at 3.65 and 4 at 3.90 Å)", "O": "6 Rb (1 at 2.65, 4 at 2.75 and 1 at 2.78 Å) [ORb₆ octahedron]"}, "lowest_mixture_of_other_formulas": [{"formula": "Rb3AuO", "space_group": "Pnma", "share_of_atoms": 0.833, "formation_energy_eV_per_atom": -0.772, "structure_is_by_analogy": true}, {"formula": "RbAu", "space_group": "Cmcm", "share_of_atoms": 0.167, "formation_energy_eV_per_atom": -0.326, "structure_is_from": "Alexandria"}], "energy_above_that_mixture_meV_per_atom": 19}, "notes_on_the_results": {"notes": ["With a gap as narrow as this crystal's, r²SCAN can put the wrong valley lowest, as it does in Ge.", "The Rb₃AuO in the mixture lies 20 meV per atom below a measured form, which is in space group Pm-3m (COD 1510260).", "The RbAu in the mixture lies 24 meV per atom below a measured form, which is in space group Pm-3m (COD 1517938).", "The relaxed crystal is itself among the listed phases, one from Alexandria.", "No moments survive from a start with parallel spins.", "The band gap is indirect, from the zone-boundary point k = (0, 0, 1) to the zone-boundary point k = (0.5, 0, 0.5). The least direct gap lies at the zone-boundary point k = (0.5, 0, 0.5). Here k is in the reciprocal axes of the conventional cell."]}, "run_times": {"relaxation_and_ground_state": ["The learned potential PET-MAD, first guess at the structure, which DFT may not use (12 atoms): 14 s on 4 vCPUs (Intel Xeon).", "Our DFT code, r²SCAN single point, 3 runs (12 atoms): from 15 s (25 k-points, spin-polarised) to 42 s (200 k-points) on 4 vCPUs (Intel Xeon), summing to 77 s.", "Our DFT code, r²SCAN relaxation (12 atoms, 49 k-points, 6 steps): 38 s on 4 vCPUs (Intel Xeon).", "Our DFT code, r²SCAN relaxation (12 atoms, 100 k-points, 2 steps): 13 s on 16 vCPUs (Intel Xeon).", "Our DFT code, r²SCAN single point with band energies (12 atoms, 64 k-points, bands at 47 k-points): 11 s on 16 vCPUs (Intel Xeon).", "Our DFT code, r²SCAN single point with band energies, 2 runs (12 atoms, 64 k-points): 34 s (bands at 21 k-points) and 39 s (bands at 20 k-points) on 4 vCPUs (Intel Xeon).", "Our DFT code, r²SCAN+SOC single point with band energies (12 atoms, 49 k-points, bands at 8 k-points): 13 s on 16 vCPUs (Intel Xeon).", "Together these used 23 vCPU-minutes."]}}